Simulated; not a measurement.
{"material": "amorphous Ta₅₀Ti₅₀ oxide", "family": "optical oxide films and glasses", "design": {"base": "Ta", "second": "Ti", "second_percent": 50, "third": null, "third_percent": 0, "fourth": null, "fourth_percent": 0}, "nominal_atomic_percent": {"O": 69.23, "Ta": 15.38, "Ti": 15.38}, "method": "One cell of this glass, which learned potentials quenched from the melt and DFT then relaxed. One cell's values scatter about the glass's. Springs kept the hot anions from pairing. So fast a quench leaves more disorder than a real glass has, and the composition may really crystallise or unmix. VASP then calculated the cells in r²SCAN+rVV10 at one k-point, without spin. A cell counts as relaxed if no force is over 0.15 eV/Å. A learned potential proposes how the ions follow a strain or a field, and directions in which it slides are pinned. That can leave one cell's modulus a fifth too high. The moduli are Voigt's averages, an upper bound. Neighbours are counted within 1.32 times the cation's usual distance to its three nearest anions, and their means are over the cations. The mean bond length averages each kind of bond's median. The formation energy is from the elements' crystals and molecules, whose runs had their own cutoff and k-meshes, with no correction. The electrons' responses are plain r²SCAN's. The spectrum is of independent electrons on a finer mesh, with the empty bands raised by HSE06's shift. Tauc's line is fitted where α is 30,000 to 200,000 per cm, and no gap is given where it ends well below the cells' lowest transitions. The index is at 633 nm, from ε∞ in a finite field, with that spectrum's dispersion.", "check_against_measurements": {"summary": "Against measurements on dense films and bulk glasses of oxides and oxynitrides, this method's mean error, and its root-mean-square error in a change, were: density 1% low and 5% (45 cases); Young's modulus 18% low and 21% (29 cases); index 1% high and 3% (34 cases); dielectric constant κ 3% low and 37% (76 cases); Tauc gap 13% low and 23% (31 cases, and 1 with no value). Over amorphous materials of all sorts, they were 1% high and 2% for 50 bond lengths, and 1% high and 13% for 53 coordination numbers. No formation energy or thermal conductivity was compared.", "properties": {"density": {"bar": "met", "least_change_taken_as_resolved": "12%"}, "Young's modulus": {"bar": "missed, with an error in a change of 21% (23% among films), against a bar of 11% and 64% for predicting no change", "least_change_taken_as_resolved": "26%"}, "refractive index": {"bar": "missed, with an error in a change of 4.1% among films, against a bar of 3.5% and 19% for predicting no change", "least_change_taken_as_resolved": "7%"}, "dielectric constant κ": {"bar": "missed, with an error in a change of 37% (45% among films), against a bar of 15% and 90% for predicting no change", "least_change_taken_as_resolved": "57%"}, "Tauc gap": {"bar": "missed, with an error in a change of 23%, against a bar of 9% and 39% for predicting no change", "least_change_taken_as_resolved": "26%"}, "mean bond length": {"bar": "missed, with an error in a change of 2.7% among films, against a bar of 2% and 22% for predicting no change", "least_change_taken_as_resolved": "4%"}, "mean coordination number": {"bar": "missed, with an error in a change of 13% (15% among films), against a bar of 10% and 69% for predicting no change", "least_change_taken_as_resolved": "17%"}}}, "atoms_in_the_cell": {"O": 72, "Ta": 16, "Ti": 16}, "density_g_per_cm3": 6.187, "youngs_modulus_gpa": 84.818, "mean_coordination": 5.531, "mean_bond_length_angstrom": 1.931, "formation_energy_ev_per_atom": -3.135, "static_dielectric_constant": 26.879, "refractive_index": 2.273, "tauc_gap_ev": 4.078, "bulk_modulus_gpa": 73.004, "shear_modulus_gpa": 32.463, "electronic_dielectric_constant": 4.903, "hse06_gap_between_levels_at_gamma_ev": 4.118, "failures": [], "structure_from_the_learned_potential": {"cubic_cell_side_angstrom": 10.906, "positions_angstrom": {"O": [[10.048, 2.074, 7.439], [1.673, 0.885, 0.556], [9.867, 7.309, 4.723], [8.4, 4.629, 4.92], [0.005, 2.447, 10.461], [2.496, 9.017, 9.652], [7.053, 7.031, 4.671], [3.001, 5.38, 8.657], [9.075, 3.806, 1.033], [8.085, 7.764, 0.262], [0.643, 4.569, 9.218], [2.802, 3.296, 10.497], [7.554, 5.742, 7.086], [1.128, 0.796, 6.193], [0.324, 0.285, 9.388], [1.341, 2.328, 2.948], [3.38, 6.272, 0.599], [9.747, 6.016, 10.456], [5.73, 6.725, 8.396], [4.749, 8.412, 10.642], [6.772, 0.043, 6.751], [3.703, 7.913, 2.893], [5.777, 4.056, 2.921], [10.383, 0.708, 2.226], [1.287, 8.309, 1.23], [7.438, 8.323, 8.473], [1.015, 6.751, 7.52], [5.707, 3.544, 8.336], [2.839, 0.716, 8.766], [9.128, 10.48, 7.936], [7.77, 2.251, 2.982], [6.656, 5.807, 10.424], [7.723, 5.44, 2.693], [5.059, 9.868, 8.258], [2.292, 8.076, 5.153], [4.823, 0.618, 10.588], [2.009, 2.922, 7.819], [0.992, 4.593, 0.942], [2.526, 5.338, 5.824], [9.849, 9.563, 0.68], [10.792, 10.036, 4.706], [8.329, 10.89, 4.541], [3.31, 10.483, 6.035], [10.056, 6.767, 2.006], [10.339, 8.455, 9.41], [10.098, 2.115, 4.705], [6.993, 1.145, 9.002], [1.536, 6.199, 3.161], [7.677, 2.678, 6.51], [5.352, 8.354, 6.153], [10.623, 4.51, 3.641], [6.275, 8.216, 2.101], [4.718, 1.35, 6.997], [3.105, 2.529, 5.264], [3.154, 4.385, 3.374], [0.868, 9.481, 7.177], [7.025, 9.861, 10.352], [1.165, 6.863, 10.209], [5.683, 1.533, 4.554], [10.768, 4.452, 6.534], [4.85, 6.318, 4.255], [3.48, 10.072, 1.366], [6.915, 0.004, 1.79], [8.18, 8.714, 6.196], [4.033, 1.821, 2.498], [1.965, 10.834, 3.661], [5.711, 9.903, 4.238], [8.691, 1.052, 0.014], [5.5, 4.068, 5.376], [8.42, 4.045, 9.102], [6.515, 2.73, 0.556], [8.6, 8.862, 2.979]], "Ta": [[1.058, 8.246, 8.637], [6.618, 0.932, 0.051], [10.382, 0.502, 0.31], [9.874, 4.175, 10.281], [9.379, 5.95, 3.585], [1.343, 4.229, 2.719], [2.815, 1.52, 6.812], [9.403, 3.244, 5.971], [2.309, 5.217, 10.373], [2.926, 6.452, 4.334], [6.416, 7.701, 10.029], [3.14, 8.199, 1.109], [6.765, 5.022, 8.661], [4.554, 2.973, 4.038], [10.462, 7.619, 0.36], [1.503, 4.905, 7.397]], "Ti": [[3.963, 10.228, 9.55], [7.446, 3.614, 1.9], [1.796, 1.957, 9.906], [6.509, 5.172, 4.342], [5.64, 8.087, 3.739], [1.672, 9.748, 5.419], [7.441, 10.213, 8.342], [2.745, 0.659, 2.12], [6.346, 1.984, 7.472], [7.804, 9.157, 1.416], [0.25, 0.924, 3.797], [9.146, 9.133, 4.704], [7.014, 0.649, 3.623], [5.192, 10.168, 6.117], [6.945, 7.475, 6.703], [10.683, 0.419, 7.66]]}}, "structure_relaxed_by_dft": {"cubic_cell_side_angstrom": 10.891, "positions_angstrom": {"O": [[10.046, 2.082, 7.446], [1.666, 0.888, 0.55], [9.876, 7.335, 4.732], [8.387, 4.636, 4.918], [0.009, 2.424, 10.419], [2.476, 9.015, 9.665], [7.09, 7.024, 4.628], [3.017, 5.369, 8.652], [9.081, 3.787, 1.04], [8.122, 7.767, 0.246], [0.661, 4.566, 9.21], [2.828, 3.29, 10.491], [7.516, 5.713, 7.071], [1.109, 0.803, 6.148], [0.315, 0.243, 9.365], [1.333, 2.319, 2.965], [3.384, 6.258, 0.618], [9.735, 5.994, 10.446], [5.714, 6.719, 8.416], [4.727, 8.414, 10.617], [6.751, 0.041, 6.732], [3.725, 7.886, 2.888], [5.764, 4.028, 2.911], [10.358, 0.716, 2.23], [1.275, 8.294, 1.248], [7.417, 8.314, 8.477], [1.043, 6.75, 7.507], [5.689, 3.534, 8.353], [2.83, 0.713, 8.748], [9.109, 10.467, 7.903], [7.764, 2.258, 2.985], [6.648, 5.793, 10.447], [7.691, 5.43, 2.685], [5.05, 9.869, 8.238], [2.305, 8.059, 5.148], [4.81, 0.603, 10.591], [2.005, 2.922, 7.807], [0.974, 4.581, 0.934], [2.533, 5.32, 5.802], [9.85, 9.561, 0.677], [10.768, 10.02, 4.687], [8.321, 0.002, 4.585], [3.306, 10.47, 6.026], [10.018, 6.763, 2.012], [10.291, 8.428, 9.386], [10.073, 2.139, 4.703], [6.972, 1.136, 8.984], [1.54, 6.199, 3.138], [7.659, 2.666, 6.482], [5.345, 8.322, 6.145], [10.604, 4.534, 3.65], [6.254, 8.192, 2.017], [4.704, 1.369, 6.984], [3.086, 2.525, 5.252], [3.155, 4.382, 3.364], [0.861, 9.475, 7.152], [7.011, 9.838, 10.346], [1.163, 6.859, 10.196], [5.667, 1.498, 4.54], [10.748, 4.473, 6.546], [4.878, 6.299, 4.247], [3.466, 10.054, 1.382], [6.907, 0.009, 1.79], [8.157, 8.697, 6.216], [4.021, 1.804, 2.486], [1.957, 10.809, 3.67], [5.732, 9.853, 4.219], [8.674, 1.044, 0.009], [5.494, 4.034, 5.365], [8.424, 4.041, 9.073], [6.502, 2.749, 0.531], [8.569, 8.866, 2.981]], "Ta": [[1.042, 8.246, 8.627], [6.616, 0.942, 0.05], [10.381, 0.504, 0.31], [9.879, 4.161, 10.265], [9.343, 5.974, 3.607], [1.331, 4.225, 2.722], [2.803, 1.505, 6.794], [9.39, 3.261, 5.983], [2.312, 5.206, 10.368], [2.938, 6.442, 4.309], [6.411, 7.694, 10.042], [3.131, 8.186, 1.1], [6.757, 5.005, 8.677], [4.535, 2.96, 4.022], [10.44, 7.611, 0.361], [1.527, 4.902, 7.381]], "Ti": [[3.959, 10.21, 9.545], [7.444, 3.613, 1.888], [1.816, 1.971, 9.876], [6.499, 5.154, 4.328], [5.66, 8.061, 3.685], [1.663, 9.724, 5.392], [7.425, 10.196, 8.316], [2.722, 0.655, 2.125], [6.328, 1.992, 7.458], [7.793, 9.154, 1.407], [0.23, 0.93, 3.809], [9.116, 9.127, 4.716], [7.021, 0.651, 3.622], [5.182, 10.142, 6.096], [6.925, 7.455, 6.714], [10.666, 0.415, 7.638]]}}, "run_times": ["melt and quench on the learned potential PET-MAD-S 1.6 (with VASP's single points, to correct its pressure), 6 runs (104 atoms): 6,145 to 13,523 s each on 4 vCPUs (AMD EPYC, Intel Xeon).", "r²SCAN+rVV10 relaxation in VASP, 6 runs (104 atoms): 389 to 1,307 s each on 16 vCPUs (AMD EPYC, Intel Xeon).", "r²SCAN response to a field in VASP, 4 runs (104 atoms): 1,064 to 2,520 s each on 16 vCPUs (AMD EPYC).", "r²SCAN+rVV10 force constants in VASP, 4 runs (104 atoms): 626 to 996 s each on 16 vCPUs (AMD EPYC).", "r²SCAN+rVV10 elastic constants in VASP, 5 runs (104 atoms): 950 to 1,545 s each on 16 vCPUs (AMD EPYC).", "HSE06 levels in VASP, 4 runs (104 atoms): 251 to 397 s each on 16 vCPUs (AMD EPYC).", "r²SCAN optical spectrum in VASP, 4 runs (104 atoms): 522 to 839 s each on 16 vCPUs (AMD EPYC, Intel Xeon).", "r²SCAN+rVV10 elastic constants in VASP, with no result: 1,090 s on 16 vCPUs (AMD EPYC)."]}